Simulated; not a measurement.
{"formula": "TbPO4", "space_group": "I4_1/amd", "property": "point defect", "of": {"defect": "C on O's site"}, "method": {"name": "DD-RSH-CAM supercell at one k-point, with the atoms held where r²SCAN left them after a search in PBEsol, and corrected for its size", "program": "VASP 6.6.1, with our DFT code for the band gap and the permittivities, and pydefect 0.10.1 for the correction", "known_error": "Four deep acceptors' levels were 0.4 to 1.2 eV deeper than measured."}, "notes": ["Charges from +4 to −2 were calculated, in a supercell of 72 atoms whose images lie 9.8 Å apart. There, at one mean-value k-point, away from Γ, VASP relaxed 23 defect structures with PBEsol, and then, with r²SCAN, the best at each charge that the defect held. A relaxation stops, often at its first step in the second functional, once it is predicted to gain under 4 meV more in the first or 8 meV in the second, and that gain is counted. One that runs out of steps may have up to 50 meV left. The size correction (after Kumagai and Oba) uses a static permittivity of 8.1 to 9.1 by axis.", "VASP then ran DD-RSH-CAM on seven of the defect's structures and on the perfect cell, with the atoms held. Those are the states that were stable in r²SCAN or might become so, and the hybrid hasn't tested any other charge. The valence-band top is the perfect cell's highest level, moved by r²SCAN's step from its k-point to the true top, and the gap of 10.0 eV is DD-RSH-CAM's by our DFT code. The 4f electrons of Tb are held in the core, so any band edge, level or trapping that they would bring is left out. DD-RSH-CAM's share of exact exchange falls from 100% at short range to 32% at long range, which is the inverse of the crystal's electronic permittivity, and is half way between at 0.3 Å.", "A real Tb ion may take a hole itself, and turn tetravalent, so a state or level that has holes on other atoms may not be real.", "In our tests on nine oxides of Zn, Cd or main-group metals, DD-RSH-CAM's gap was always wider than the measured one, by 0.7 eV on average. So this gap may be too wide, and levels may lie nearer one edge or both than is given.", "The remaining notes are on the crystal's structure and ground state.", "Tb is calculated as trivalent, with its 4f electrons held in the core, so their moment and levels are left out. Its PAW file is pslibrary's, regenerated with an added f projector that was set by agreement with VASP.", "Tb's filled 4f level can really lie above the anions' bands, and narrow the gap greatly.", "The gap in r²SCAN is usually too narrow, unless a real 4f level lies inside it."], "caution": "Some of these results are doubtful; see the notes after them.", "structure": {"origin_choice": 2, "cell": {"a": 6.925, "c": 6.044}, "sites": [["Tb", "4a", 0, 0.75, 0.125], ["P", "4b", 0, 0.25, 0.375], ["O", "16h", 0, 0.0757, 0.2164]], "relaxed_in": "r²SCAN", "starting_structure": "a measured one from the Crystallography Open Database"}, "values": {"host_band_gap_eV": 10.0, "stable_charges": [4, 2, 1, 0, -1, -2], "further_charges_may_be_stable": true, "transition_levels": [{"charges": "+4/+2", "above_valence_band_eV": 2.91, "below_conduction_band_eV": 7.09}, {"charges": "+2/+1", "above_valence_band_eV": 3.26, "below_conduction_band_eV": 6.74}, {"charges": "+1/0", "above_valence_band_eV": 3.71, "below_conduction_band_eV": 6.28}, {"charges": "0/-1", "above_valence_band_eV": 5.68, "below_conduction_band_eV": 4.32}, {"charges": "-1/-2", "above_valence_band_eV": 6.66, "below_conduction_band_eV": 3.33}]}, "ground_state": {"method": "r²SCAN", "program": "our DFT code", "energy_above_hull_meV_per_atom": 0, "magnetic_order_without_4f_moments": "none"}, "notes_on_the_results": {"notes": ["As the Fermi level rises through the gap, the defect's charge goes from +4 to +2, then +1, then 0, then −1, then −2. (+4/+2) lies 2.91 eV above the valence-band top and 7.09 eV below the conduction-band bottom. It takes more than one electron at once (negative U), and there the charge +3 lies 0.82 eV higher. (+2/+1) lies 3.26 eV above the valence-band top and 6.74 eV below the conduction-band bottom. (+1/0) lies 3.71 eV above the valence-band top and 6.28 eV below the conduction-band bottom. (0/−1) lies 5.68 eV above the valence-band top and 4.32 eV below the conduction-band bottom. (−1/−2) lies 6.66 eV above the valence-band top and 3.33 eV below the conduction-band bottom.", "Counting from the valence-band top, the study from r²SCAN's energies, in HSE06's gap of 7.9 eV, has (+4/+2) at 1.38 eV; (+2/+1) at 1.60 eV; (+1/0) at 2.34 eV; (0/−1) at 4.18 eV; (−1/−2) at 5.20 eV. That puts (+4/+2) 6.50 eV, (+2/+1) 6.28 eV, (+1/0) 5.54 eV, (0/−1) 3.70 eV and (−1/−2) 2.68 eV below HSE06's conduction-band bottom.", "At a charge of −2, it has 1 P at 1.60 Å and 2 Tb at 2.17 to 2.26 Å, where O had 1 P at 1.54 Å and 2 Tb at 2.32 to 2.39 Å. At a charge of −1, with one unpaired electron and 76% of the atoms' spin on one C, it has 1 P at 1.65 Å and 2 Tb at 2.29 to 2.40 Å, where O had 1 P at 1.54 Å and 2 Tb at 2.32 to 2.39 Å. At a charge of 0, with two unpaired electrons and 70% of the atoms' spin on one C, it has 1 P at 1.71 Å and 2 Tb at 2.39 to 2.52 Å, where O had 1 P at 1.54 Å and 2 Tb at 2.32 to 2.39 Å. At a charge of +1, with one unpaired electron and 78% of the atoms' spin on one C, it has 1 O at 1.50 Å, 1 P at 1.76 Å and 1 Tb at 2.37 Å, where O had 1 P at 1.54 Å and 1 Tb at 2.32 Å, and lies 0.7 Å off the site, and one O atom has moved 0.9 Å towards the defect's site. At a charge of +2, it has 2 O at 1.55 Å, 1 P at 1.84 Å and 1 Tb at 2.36 Å, where O had 1 P at 1.54 Å and 1 Tb at 2.32 Å, and lies 0.9 Å off the site, and 2 O atoms have moved 0.8 Å towards the defect's site.", "At a charge of 0, DD-RSH-CAM leaves a force of 1.4 eV/Å, net of any in the perfect cell, on an atom, so that state might gain up to some tenths of an eV by relaxing.", "No charge more positive than +4 was calculated, though it may reach one, so a level may be missing. Each charge's spin was chosen at a k-point that splits degenerate levels, and in PBEsol unless another came close there, so a higher one may be the true one. Only the nearest neighbours are listed, so longer bonds may be left out.", "The remaining notes are on the crystal's structure and ground state.", "Only estimates put some other structures of this formula higher, so one may still be lower. They rest partly on a stored DFT result in VASP's r²SCAN, shifted by a fit to the scale of our DFT code's r²SCAN, and partly on a structure that a learned potential relaxed, and DFT didn't."]}, "run_times": {"this_property": ["Our DFT code, r²SCAN DFPT permittivity and Born charges with their ground state (12 atoms, 4×4×4 k-mesh): 31 s on 4 vCPUs (AMD EPYC 9R05).", "Our DFT code, RPA@r²SCAN dielectric matrix at one q-point with its ground state (12 atoms, 4 k-points, 1,301 empty bands, 150 eV screening cutoff): 25 s on 16 vCPUs (Intel Xeon).", "Our DFT code, DD-RSH-CAM single point (12 atoms, 32 k-points): 13 s on 16 vCPUs (Intel Xeon).", "Our DFT code, DD-RSH-CAM's screened stand-in single point with band energies (12 atoms, 32 k-points, bands at 2 k-points): 25 s on 16 vCPUs (Intel Xeon).", "Our DFT code, r²SCAN single point (12 atoms, 4×4×4 k-mesh): 8 s on 4 vCPUs (Intel Xeon).", "Our DFT code, HSE06 single point with band energies (12 atoms, 32 k-points, bands at 2 k-points): 18 s on 16 vCPUs (Intel Xeon).", "Our DFT code, r²SCAN single point with band energies (12 atoms, 5×5×5 k-mesh, bands at 4 k-points): 9 s on 4 vCPUs (Intel Xeon).", "Our DFT code, r²SCAN DFPT Γ-point phonons, permittivity and Born charges with their ground state (12 atoms, 4×4×4 k-mesh): 43 s on 16 vCPUs (AMD EPYC).", "pydefect, finite-size charge corrections, 31 runs: 2 to 3 s each on 4 vCPUs, summing to 65 s.", "Its runs, timed or not, include those on the perfect crystal, and the semilocal search for the defect's structures."]}}